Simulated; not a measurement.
{"formula": "La2Sb2O7", "space_group": "P1", "property": "Bader charges", "method": {"name": "r²SCAN, with Bader's analysis of the density", "program": "our DFT code", "known_error": "In our tests on over 100 crystals, our DFT code's and VASP's mean charges of an element differed by 0.01 e in the median, and by about 0.3 e at most, in perchlorates, where our DFT code's match a calculation with all the electrons."}, "notes": ["Sites are numbered by element in the order of the structure's list, and are given only where an element's atoms differ by 0.05 e or more.", "A Bader charge is not an oxidation state: in a salt it's usually smaller, and in an alloy it also counts how the atoms share the space.", "Our own script averages the atoms' charges, and gives any maximum of the density on a bond between two like atoms of a non-metal or metalloid to those atoms.", "The values leave out spin–orbit coupling.", "The remaining notes are on the crystal's structure and ground state.", "The gap in r²SCAN is typically 20 to 30% too narrow, by our tests."], "values": {"mean_charges_e": {"La": 2.17, "Sb": 2.51, "O": -1.34}, "charges_of_unlike_sites_e": {"Sb1": 1.93, "Sb2": 3.09, "O1": -1.36, "O2": -1.34, "O3": -1.34, "O4": -1.31, "O5": -1.33, "O6": -1.33, "O7": -1.36}, "mean_basin_volumes_Å3": {"La": 18.8, "Sb": 13.8, "O": 14.4}}, "structure": {"cell": {"a": 3.983, "b": 6.717, "c": 6.723, "alpha": 67.55, "beta": 89.4, "gamma": 89.16}, "sites": [["La", "1a", 0, 0, 0], ["La", "1a", 0.4742, 1.0133, 0.4867], ["Sb", "1a", 0.6052, 0.5113, 0.0376], ["Sb", "1a", 0.9685, 0.5197, 0.5273], ["O", "1a", 0.4677, 0.536, 0.5284], ["O", "1a", 0.4955, 0.077, 0.125], ["O", "1a", 0.5267, 0.8167, 0.8637], ["O", "1a", 0.9572, 0.4474, 0.8488], ["O", "1a", 0.9695, 0.5961, 0.2044], ["O", "1a", 0.9776, 0.8335, 0.4511], ["O", "1a", 0.978, 0.2077, 0.5879]], "relaxed_in": "r²SCAN", "starting_structure": "a calculated one from the Alexandria database"}, "ground_state": {"method": "r²SCAN", "program": "our DFT code", "energy_above_hull_meV_per_atom": 76, "magnetic_order": "none"}, "run_times": {"this_property": ["Our DFT code, r²SCAN single point with Bader charges (11 atoms, 240 k-points): 19 s on 16 vCPUs (AMD EPYC)."]}}